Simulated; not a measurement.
{"formula": "CuZnSn2As4", "space_group": "I-4", "property": "Bader charges", "method": {"name": "r²SCAN+rVV10, with Bader's analysis of the density", "program": "our DFT code", "known_error": "In our tests on over 100 crystals, our DFT code's and VASP's mean charges of an element differed by 0.01 e in the median, and by about 0.3 e at most, in perchlorates, where our DFT code's match a calculation with all the electrons."}, "notes": ["A Bader charge is not an oxidation state: in a salt it's usually smaller, and in an alloy it also counts how the atoms share the space.", "Our own script averages the atoms' charges, and gives any maximum of the density on a bond between two like atoms of a non-metal or metalloid to those atoms.", "Electrons between the atoms, as in an electride, count as an atom's unless the density has a maximum there.", "The values leave out spin–orbit coupling."], "values": {"mean_charges_e": {"Cu": 0.23, "Zn": 0.53, "Sn": 0.77, "As": -0.58}, "mean_basin_volumes_Å3": {"Cu": 15.7, "Zn": 16.1, "Sn": 24.7, "As": 28.1}}, "structure": {"cell": {"a": 5.771, "c": 11.628}, "sites": [["Cu", "2a", 0, 0, 0], ["Zn", "2c", 0, 0.5, 0.25], ["Sn", "2b", 0, 0, 0.5], ["Sn", "2d", 0, 0.5, 0.75], ["As", "8g", 0.2163, 0.2427, 0.1219]], "relaxed_in": "r²SCAN+rVV10", "starting_structure": "a calculated one from the Open Quantum Materials Database"}, "ground_state": {"method": "r²SCAN+rVV10", "program": "our DFT code", "energy_above_hull_meV_per_atom": 33, "magnetic_order": "none"}, "run_times": {"this_property": ["Our DFT code, r²SCAN+rVV10 single point with Bader charges (8 atoms, 432 k-points): 47 s on 4 vCPUs (AMD EPYC)."]}}